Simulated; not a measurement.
{"formula": "CaAg2Ge2", "space_group": "I4/mmm", "property": "Raman spectrum", "method": {"name": "harmonic modes at Γ, from force constants by perturbation theory in r²SCAN", "program": "The DFT code, with our own scripts for the modes and their symmetries", "known_error": "In our tests on 8 metals, half of 23 measured Raman lines were met within 2.1%, but three were 13 to 15% off."}, "notes": ["Only a few kinds of bond are examined in naming a mode's motion, so it may also stretch others.", "The lines' areas aren't calculated.", "The k-points can move a metal's low modes far: in our tests a denser mesh raised one by half in one metal, and made a large imaginary one real in another."], "caution": "Some of these results are doubtful; see the notes after them.", "structure": {"cell": {"a": 4.323, "c": 10.895}, "sites": [["Ca", "2a", 0, 0, 0], ["Ag", "4d", 0, 0.5, 0.25], ["Ge", "4e", 0, 0, 0.3901]], "relaxed_in": "r²SCAN", "starting_structure": "a measured one from the Crystallography Open Database"}, "values": {"lines_allowed_by_symmetry": 4, "strongest_line_cm-1": null, "strongest_line_percent_of_area": null, "strongest_line_efficiency_1e-9_per_cm_per_sr": null, "total_efficiency_1e-9_per_cm_per_sr": null, "lines": [{"frequency_cm-1": 66, "symmetry": "Eg", "kinetic_energy_and_motion": "Ag 62%, Ge 38%"}, {"frequency_cm-1": 85, "symmetry": "B1g", "kinetic_energy_and_motion": "Ag 100%"}, {"frequency_cm-1": 171, "symmetry": "Eg", "kinetic_energy_and_motion": "Ge 62%, Ag 38%"}, {"frequency_cm-1": 262, "symmetry": "A1g", "kinetic_energy_and_motion": "Ge 100%; stretches Ge–Ge"}], "optical_modes_by_where_symmetry_allows_them": {"Raman": "A1g + B1g + 2Eg", "infrared": "2A2u + 2Eu"}}, "ground_state": {"method": "r²SCAN", "program": "dft", "energy_above_hull_meV_per_atom": 14, "magnetic_order": "none"}, "notes_on_the_results": {"notes": ["In r²SCAN the crystal has no gap, so any laser would be in resonance.", "A separate calculation of its harmonic spectrum, by frozen waves, found no imaginary mode at its own wavevectors."]}, "run_times": {"this_property": ["r²SCAN DFPT Γ-point phonons with their ground state (5 atoms, 864 k-points): 2.4 min on 16 vCPUs (Intel Xeon)."]}}